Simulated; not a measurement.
{"material": "amorphous SiO₂/largely crystalline HfO₂ with an oxide layer of 75% Tm and 25% C", "family": "dipole layers between amorphous silica and largely crystalline hafnia", "design": {"dopant": "Tm", "codopant": "C", "share": 25}, "added_cations_1e14_per_cm2": {"C": 1.81, "Tm": 5.44}, "method": "Learned potentials made this structure. NEP89 quenched the two films, and PET-MAD relaxed them, and then, with every mass set to 25 u, melted the middle of the stack at 5000 K, held it at 3200 K for 4.5 ps, cooled it to 1400 K in 9 ps and then to 100 K, and relaxed it. r²SCAN in our DFT code at 500 eV (PAW, Γ point, dipole correction) then relaxed it for up to 12 steps, towards 0.12 eV/Å. Atoms tagged 0 stayed where the potentials put them, and those tagged 2 moved as one body. The undoped stacks' and crystalline oxides' values were calculated beforehand in our DFT code, with the same PAW files. A threshold shift is the vacuum step of a blank, which is the same stack with a layer of HfO₂, less this stack's. The learned potential is poor for open 4f shells, so it melted Lu in place of Tm, and only the DFT relaxation tells the two apart. There Tm is trivalent, with its 4f electrons held in the core, so their levels are left out of the gap. In trials with C alone, no chain of bonds joined the silica to the hafnia in 12 of 16 cells. The shift of such a cell is that of two separate faces with the oxide between them, and not of a bonded gate stack. About half of the carbon was free CO₂.", "check_against_measurements": "This method missed its check: for six elements, differences between mean shifts were 0.32 V off, where 0.25 was allowed and predicting no change gives 0.44. That supports a large change's direction, and not its size. The other quantities are unchecked. No measured shift was compared for C. No measured shift was compared for Tm.", "limits": "There is no silicon channel, gate metal or fixed charge, and the layer was put at the interface by hand. The potentials have no explicit long-range electrostatics. PET-MAD's energies favour large dipoles more than r²SCAN's do, so it probably exaggerates differences between layers. The slab's free faces can set its gap. The melt's height is fixed by an assumed volume for each oxide, which the added thickness mostly repeats.", "note": "This is one small glass. Its step scatters from glass to glass by 0.6 to 1.2 V, depending on the layer, so only the mean of many is a prediction. A state's shares are as our DFT code divides it among the atoms, and another division would give other shares.", "caution": "Some of these results are doubtful; see the notes after them.", "zero_of_the_shifts": "The blank only adds HfO₂ to HfO₂, which should shift nothing, yet its vacuum step lies 0.26 ± 0.05 V from that of the stack with no layer, for an unknown cause. So the zero of these shifts is unsure by about that much, and those from the blank were mostly more negative than the measured ones.", "threshold_shift_of_all_cells_V": {"mean": -0.318, "standard_error": 0.092, "cells": 124, "mean_from_the_stack_with_no_layer": -0.047}, "r2SCAN": {"vacuum_step_hafnia_less_silica_eV": -1.687, "slab_gap_eV": 4.329, "highest_filled_state_shares": {"O": 0.93, "Si": 0.0, "Hf": 0.03, "Tm": 0.03, "C": 0.0}, "lowest_empty_state_shares": {"O": 0.41, "Si": 0.0, "Hf": 0.59, "Tm": 0.0, "C": 0.0}, "threshold_shift_V": 0.913, "largest_force_left_eV_per_angstrom": 0.237, "dopants": {"C": {"effective_coordination_number": 2.48, "oxygen_bond_angstrom": 1.221, "share_of_its_oxygens_on_Si": 0.0, "share_of_its_oxygens_on_Hf": 0.0}, "Tm": {"effective_coordination_number": 5.35, "oxygen_bond_angstrom": 2.201, "share_of_its_oxygens_on_Si": 0.33, "share_of_its_oxygens_on_Hf": 0.63}}, "Si_O_Si_bridges": 43, "oxygens_on_one_Si": 10, "O_O_bonds": 0}, "structure_from_the_learned_potentials": {"cell_angstrom": [10.5, 10.5, 30.0], "elements": "O O O O O O Si O O O O Si O Si O O O O O O Si Si O O O Si O O Si Si O O Si O O O Si Si O O O Si O Si O Si O O O O O Si Si Si O O Si Si O Si O Si O Si O O O Si O O O Si O O O Hf O O O Hf Hf Hf O O O Hf Hf O O O O O O O O O O O Hf O O Hf O Hf O Hf O O Hf Hf O O Hf O O Hf Hf Hf O O O O O Hf Hf Hf O O O O O O Hf O O O Hf Hf O O Hf Hf O O O O Tm Tm C O O Tm Tm O C O O O O O O Tm Tm O O", "tags": "100011010110110101000100011010111101001101001011100110001101101100100010121122221211212212122221111112212112212121122112222121111212211211122212111111111111111111111", "positions_angstrom": [[10.283, 9.114, 12.472], [0.661, 9.747, 8.43], [6.392, 0.08, 6.165], [7.056, 6.276, 8.055], [9.24, 1.111, 12.009], [6.598, 4.466, 9.984], [3.548, 4.322, 8.677], [1.34, 0.503, 12.783], [1.014, 5.761, 5.807], [1.866, 9.225, 10.863], [4.794, 8.751, 13.715], [2.032, 4.522, 6.106], [3.373, 7.363, 15.361], [7.015, 9.388, 10.14], [0.21, 8.219, 6.312], [8.614, 2.123, 9.714], [8.786, 9.761, 7.155], [3.612, 5.366, 9.973], [6.623, 9.384, 8.579], [3.448, 2.837, 9.324], [7.683, 5.137, 8.986], [3.534, 7.743, 13.782], [4.848, 4.446, 7.707], [6.923, 8.059, 6.23], [3.56, 4.6, 5.454], [10.298, 6.076, 9.756], [4.871, 4.144, 11.895], [0.083, 6.417, 8.218], [1.566, 10.266, 9.665], [8.781, 2.547, 8.179], [6.088, 8.367, 10.904], [2.374, 4.72, 12.266], [1.35, 9.418, 12.39], [2.156, 8.42, 13.337], [0.452, 0.403, 6.052], [0.602, 2.898, 12.152], [10.4, 6.648, 6.608], [6.131, 1.59, 6.732], [0.65, 4.806, 10.288], [8.348, 7.609, 12.478], [1.228, 3.154, 5.657], [0.844, 4.446, 11.873], [7.602, 1.926, 7.292], [0.953, 1.858, 6.618], [0.032, 7.326, 10.732], [5.069, 4.354, 6.101], [8.727, 5.798, 10.013], [4.047, 6.589, 12.599], [7.182, 2.744, 11.863], [2.431, 1.623, 7.227], [10.278, 2.245, 7.672], [0.337, 1.377, 11.823], [7.975, 1.565, 11.096], [3.51, 1.493, 8.42], [5.62, 2.829, 5.78], [5.017, 1.381, 7.886], [10.433, 8.584, 17.005], [6.461, 4.152, 11.588], [8.871, 6.285, 6.122], [3.72, 5.229, 11.612], [0.759, 1.027, 10.293], [7.275, 6.494, 6.463], [7.006, 5.299, 12.585], [9.4, 8.249, 11.448], [2.263, 4.556, 7.718], [8.531, 4.134, 8.047], [6.921, 0.393, 10.782], [10.399, 9.663, 6.984], [6.222, 5.468, 5.708], [3.064, 0.186, 9.229], [8.618, 9.033, 10.277], [7.186, 9.444, 7.044], [9.331, 8.291, 15.918], [4.045, 10.239, 24.534], [4.287, 9.221, 20.275], [9.284, 8.045, 20.318], [9.282, 2.592, 22.532], [7.542, 7.798, 24.488], [7.548, 10.241, 24.536], [5.793, 3.84, 24.116], [5.806, 2.614, 20.408], [7.544, 1.181, 23.011], [0.582, 1.449, 20.916], [7.534, 1.423, 20.812], [4.043, 2.546, 24.483], [0.603, 0.242, 19.302], [4.048, 6.426, 23.01], [9.295, 0.062, 22.722], [2.974, 7.007, 18.681], [4.042, 4.989, 24.542], [0.458, 9.245, 20.678], [2.288, 2.586, 22.531], [0.548, 4.986, 24.546], [9.29, 7.84, 22.531], [5.797, 0.063, 22.719], [9.067, 5.589, 15.665], [9.764, 9.308, 18.373], [2.206, 9.434, 18.896], [2.244, 2.939, 20.405], [2.388, 4.389, 18.824], [4.151, 9.664, 17.155], [5.797, 9.091, 24.108], [5.79, 2.589, 22.528], [4.112, 5.335, 19.373], [7.543, 4.99, 24.546], [9.24, 2.782, 20.389], [0.459, 3.933, 20.501], [0.538, 2.544, 24.487], [9.292, 3.84, 24.121], [5.902, 8.039, 20.48], [5.796, 5.31, 22.726], [4.016, 1.41, 20.814], [7.545, 6.429, 23.016], [3.98, 6.702, 20.946], [6.987, 8.899, 17.301], [2.298, 9.088, 24.109], [0.548, 6.423, 23.014], [7.828, 7.129, 16.588], [9.465, 1.381, 18.898], [2.304, 7.835, 22.524], [7.537, 2.547, 24.489], [4.052, 7.796, 24.482], [9.296, 5.313, 22.734], [2.328, 8.036, 20.399], [4.044, 1.177, 23.009], [7.402, 5.335, 19.275], [3.991, 3.944, 20.821], [7.602, 6.695, 20.93], [6.476, 0.734, 15.149], [0.553, 7.794, 24.48], [5.771, 6.681, 19.057], [2.296, 5.308, 22.724], [9.296, 9.092, 24.114], [5.716, 1.152, 18.828], [2.702, 3.847, 15.662], [0.546, 10.235, 24.539], [2.657, 8.244, 17.063], [3.921, 0.26, 19.006], [7.527, 3.909, 20.699], [2.293, 0.06, 22.72], [0.544, 1.176, 23.013], [2.294, 3.839, 24.116], [0.634, 6.737, 20.62], [5.797, 7.838, 22.524], [9.11, 4.123, 18.669], [8.92, 6.779, 18.742], [5.705, 9.325, 15.656], [0.446, 5.443, 18.886], [1.645, 3.699, 16.075], [0.773, 7.236, 17.451], [0.565, 3.568, 16.507], [8.739, 5.918, 13.666], [8.456, 3.847, 16.602], [7.562, 9.156, 20.153], [7.194, 1.684, 15.592], [2.251, 1.502, 18.871], [6.812, 7.424, 14.92], [1.167, 9.51, 16.501], [10.412, 5.276, 12.829], [7.128, 5.313, 17.24], [7.373, 2.78, 14.974], [7.666, 0.157, 18.538], [6.215, 7.428, 12.689], [5.678, 4.066, 18.965], [7.797, 1.576, 16.756]]}, "structure_after_r2SCAN": {"cell_angstrom": [10.5, 10.5, 30.0], "elements": "O O O O O O Si O O O O Si O Si O O O O O O Si Si O O O Si O O Si Si O O Si O O O Si Si O O O Si O Si O Si O O O O O Si Si Si O O Si Si O Si O Si O Si O O O Si O O O Si O O O Hf O O O Hf Hf Hf O O O Hf Hf O O O O O O O O O O O Hf O O Hf O Hf O Hf O O Hf Hf O O Hf O O Hf Hf Hf O O O O O Hf Hf Hf O O O O O O Hf O O O Hf Hf O O Hf Hf O O O O Tm Tm C O O Tm Tm O C O O O O O O Tm Tm O O", "tags": "100011010110110101000100011010111101001101001011100110001101101100100010121122221211212212122221111112212112212121122112222121111212211211122212111111111111111111111", "positions_angstrom": [[10.278, 9.014, 12.584], [0.661, 9.747, 8.43], [6.392, 0.08, 6.165], [7.056, 6.276, 8.055], [9.185, 0.918, 11.914], [6.633, 4.407, 9.973], [3.548, 4.322, 8.677], [1.228, 0.545, 12.79], [1.014, 5.761, 5.807], [1.794, 9.277, 10.889], [4.813, 8.275, 13.747], [2.032, 4.522, 6.106], [3.158, 6.765, 15.094], [6.969, 9.282, 10.151], [0.21, 8.219, 6.312], [8.573, 2.048, 9.69], [8.786, 9.761, 7.155], [3.632, 5.331, 9.954], [6.623, 9.384, 8.579], [3.448, 2.837, 9.324], [7.683, 5.137, 8.986], [3.412, 7.483, 13.653], [4.848, 4.446, 7.707], [6.923, 8.059, 6.23], [3.56, 4.6, 5.454], [10.293, 6.097, 9.767], [5.035, 4.233, 11.962], [0.083, 6.417, 8.218], [1.552, 10.303, 9.665], [8.781, 2.547, 8.179], [6.075, 8.191, 10.873], [2.466, 4.17, 12.08], [1.313, 9.446, 12.428], [2.222, 8.52, 13.365], [0.452, 0.403, 6.052], [0.212, 2.942, 12.156], [10.4, 6.648, 6.608], [6.131, 1.59, 6.732], [0.645, 4.838, 10.321], [8.297, 7.561, 12.534], [1.228, 3.154, 5.657], [0.872, 4.393, 11.883], [7.602, 1.926, 7.292], [0.953, 1.858, 6.618], [0.006, 7.337, 10.757], [5.069, 4.354, 6.101], [8.723, 5.81, 10.003], [3.775, 6.447, 12.406], [7.145, 2.59, 11.839], [2.431, 1.623, 7.227], [10.278, 2.245, 7.672], [0.232, 1.389, 11.786], [7.919, 1.428, 11.042], [3.51, 1.493, 8.42], [5.62, 2.829, 5.78], [5.017, 1.381, 7.886], [10.305, 7.502, 16.896], [6.609, 4.07, 11.578], [8.871, 6.285, 6.122], [3.7, 5.03, 11.55], [0.791, 1.106, 10.283], [7.275, 6.494, 6.463], [7.366, 5.132, 12.514], [9.362, 8.218, 11.519], [2.263, 4.556, 7.718], [8.531, 4.134, 8.047], [6.826, 0.286, 10.77], [10.399, 9.663, 6.984], [6.222, 5.468, 5.708], [3.064, 0.186, 9.229], [8.579, 8.981, 10.334], [7.186, 9.444, 7.044], [9.222, 7.23, 15.76], [4.008, 9.042, 24.377], [4.256, 8.033, 20.155], [9.233, 6.876, 20.178], [9.245, 1.395, 22.376], [7.504, 6.602, 24.332], [7.51, 9.044, 24.38], [5.756, 2.643, 23.96], [5.756, 1.463, 20.259], [7.507, -0.016, 22.855], [0.55, 0.282, 20.768], [7.5, 0.239, 20.629], [4.006, 1.349, 24.327], [0.554, -0.928, 19.155], [4.011, 5.229, 22.854], [9.258, -1.135, 22.566], [2.909, 5.855, 18.485], [4.005, 3.792, 24.385], [0.392, 8.078, 20.542], [2.251, 1.389, 22.375], [0.511, 3.789, 24.39], [9.252, 6.643, 22.374], [5.76, -1.134, 22.563], [8.921, 4.669, 15.481], [9.631, 8.149, 18.284], [2.164, 8.278, 18.824], [2.198, 1.775, 20.252], [2.348, 3.218, 18.659], [4.047, 8.61, 17.108], [5.76, 7.894, 23.952], [5.753, 1.392, 22.372], [4.064, 4.175, 19.196], [7.506, 3.794, 24.389], [9.222, 1.633, 20.231], [0.42, 2.785, 20.331], [0.501, 1.347, 24.33], [9.254, 2.644, 23.964], [5.882, 6.869, 20.321], [5.759, 4.113, 22.57], [3.967, 0.248, 20.703], [7.507, 5.232, 22.86], [3.931, 5.506, 20.779], [6.909, 7.8, 17.377], [2.261, 7.891, 23.953], [0.511, 5.226, 22.857], [7.652, 6.034, 16.562], [9.457, 0.247, 18.761], [2.267, 6.638, 22.368], [7.5, 1.35, 24.333], [4.014, 6.6, 24.325], [9.259, 4.116, 22.578], [2.285, 6.839, 20.254], [4.007, -0.02, 22.852], [7.362, 4.14, 19.112], [3.954, 2.775, 20.647], [7.554, 5.489, 20.769], [6.695, -0.419, 15.017], [0.516, 6.597, 24.324], [5.737, 5.528, 18.88], [2.259, 4.111, 22.567], [9.258, 7.895, 23.958], [5.646, 0.022, 18.71], [2.637, 2.382, 15.425], [0.509, 9.038, 24.383], [2.541, 7.226, 16.959], [3.873, -0.893, 18.932], [7.495, 2.727, 20.544], [2.256, -1.137, 22.564], [0.506, -0.021, 22.857], [2.257, 2.642, 23.96], [0.589, 5.559, 20.442], [5.76, 6.641, 22.368], [9.071, 2.988, 18.486], [8.835, 5.639, 18.56], [5.682, 8.387, 15.719], [0.41, 4.286, 18.687], [1.57, 2.449, 15.842], [0.677, 6.158, 17.27], [0.478, 2.536, 16.275], [9.019, 5.929, 13.799], [8.474, 2.83, 16.322], [7.534, 8.0, 20.108], [7.34, 0.569, 15.473], [2.206, 0.337, 18.742], [6.718, 6.607, 14.902], [1.008, 8.528, 16.521], [10.8, 5.437, 12.932], [7.036, 4.171, 17.065], [7.585, 1.6, 14.77], [7.626, -0.924, 18.525], [6.217, 7.067, 12.58], [5.642, 2.913, 18.821], [7.773, 0.564, 16.709]]}, "notes_on_the_results": {"known_limit": "Where our DFT code holds a lanthanide's 4f shell in the core, it uses pslibrary's PAW files with an added f projector. That projector was set by agreement with VASP, so a repeat in VASP isn't wholly independent. "}, "run_times": ["melt and quench of 2 cells with the learned potential PET-MAD, 64 runs (165 atoms): 2,733 to 6,020 s each on 4 vCPUs (AMD EPYC).", "r²SCAN relaxation in our DFT code, 126 runs (165 atoms): 150 to 1,183 s each on 16 vCPUs (AMD EPYC, Intel Xeon).", "HSE06 single point in our DFT code, 4 runs (165 atoms): 540 to 1,807 s each on 16 vCPUs (AMD EPYC, Intel Xeon)."]}